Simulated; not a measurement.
{"formula": "MgCoGe", "space_group": "P4/nmm", "property": "relaxed structure and formation energy", "method": {"name": "r²SCAN", "program": "dft", "known_error": "On magnetic metals in our tests, it missed measured formation enthalpies by 0.08 eV per atom and volumes by 2% on average."}, "notes": ["A learned potential took the relaxation's first steps, and DFT finished it. No distortion of lower symmetry was looked for, except any that an order of spins or orbitals brings, so the crystal may be unstable against one.", "The hull is built from a list of measured and predicted phases of these elements, in the same method. Most of those were relaxed by a learned potential and then loosely by DFT, which in a few left the potential's cell as it was.", "In our tests the cohesive energies of 22 transition metals missed by 0.4 eV per atom on average, and a compound carries its elements' errors in proportion.", "The states at the Fermi level are averaged over about 0.1 eV.", "The formation energy is relative to hcp Mg, ferromagnetic fcc Co (lower in r²SCAN than its usual form) and diamond Ge.", "r²SCAN puts the magnetic metals Cr, Fe and Co too low in energy beside many of their compounds, so one that has been made can seem unstable, most of all where that element is among its competing phases. In our tests, the formation energies of CoSb, Co₂P, Zr₂Co, HfCo₂, FeGe, FeSi and Cr₃Si lay about 0.1 to 0.2 eV per atom above measured ones, but those of Pt's alloys with Cr or Fe (CrPt₃, FePt, FePt₃ and Fe₃Pt) lay about as far below."], "caution": "Some of these results are doubtful; see the notes after them.", "structure": {"origin_choice": 2, "cell": {"a": 3.857, "c": 6.113}, "sites": [["Mg", "2c", 0.25, 0.25, 0.3185], ["Co", "2a", 0.75, 0.25, 0], ["Ge", "2c", 0.25, 0.25, 0.7758]], "relaxed_in": "r²SCAN", "before_relaxation": {"source": "a calculated one from the Materials Project", "space_group": "P4/nmm", "origin_choice": 2, "cell": {"a": 3.86, "c": 6.107}, "sites": [["Mg", "2c", 0.25, 0.25, 0.3174], ["Co", "2a", 0.75, 0.25, 0], ["Ge", "2c", 0.25, 0.25, 0.7756]]}}, "values": {"formation_energy_eV_per_atom": -0.212, "energy_above_hull_meV_per_atom": 0, "cohesive_energy_eV_per_atom": 3.65, "band_gap_eV": 0.0, "states_at_fermi_level_per_eV_per_atom": 0.41, "unenhanced_sommerfeld_coefficient_mJ_per_K2_per_mol_of_atoms": 0.97, "density_g_per_cm3": 5.69, "volume_Å3_per_atom": 15.16, "magnetic_order": "antiferromagnetic", "kind_of_order_is_decided_in_this_method": false, "net_moment_μB_per_formula_unit": 0.0, "dimensions_of_bonding": 3, "is_polar": false, "nearest_neighbours_Å": {"Co–Ge": 2.37, "Mg–Co": 2.74}, "neighbours": {"Mg": "4 Co at 2.74 Å, 5 Ge (4 at 2.79 and 1 at 2.80 Å) and 4 Mg at 3.52 Å [1 more Ge at 3.32 Å]", "Co": "4 Ge at 2.37 Å, 4 Co at 2.73 Å and 4 Mg at 2.74 Å", "Ge": "4 Co at 2.37 Å and 5 Mg (4 at 2.79 and 1 at 2.80 Å) [1 more Mg at 3.32 Å]"}, "shortest_distances_of_other_pairs_Å": {"Ge–Ge": 3.86}, "lowest_mixture_of_other_formulas": [{"formula": "Mg2Ge", "space_group": "Fm-3m", "share_of_atoms": 0.5, "formation_energy_eV_per_atom": -0.351, "structure_is_from": "the Materials Project"}, {"formula": "CoGe", "space_group": "Pnma", "share_of_atoms": 0.333, "formation_energy_eV_per_atom": -0.104, "structure_is_by_analogy": true}, {"formula": "Co", "share_of_atoms": 0.167}], "energy_above_that_mixture_meV_per_atom": -1}, "notes_on_the_results": {"notes": ["An estimate puts this formula's other structure higher. It rests on a stored DFT result in the DFT code's r²SCAN+rVV10, shifted by a fit to the scale of the DFT code's r²SCAN. Only the shift depends on a structure that a learned potential relaxed. The nearest is in space group Pnma, and is estimated to lie about 35 meV per atom higher.", "The relaxed crystal is itself among the listed phases, one from the Materials Project, and the Materials Project or the COD lists a sample in its space group.", "The magnetic order is undecided, since the lowest states are too close to rank with confidence. DFT often gives a metal weak moments that the real one lacks, so this one's may not be real."]}, "run_times": {"relaxation_and_ground_state": ["r²SCAN single point, 10 runs: from 4 s (6 atoms, 490 k-points, light settings) to 2.1 min (6 atoms, 100 k-points, spin-polarised) on 4 vCPUs, summing to 6.2 min.", "r²SCAN single point, 4 runs (12 atoms, spin-polarised, light settings): from 12 s (250 k-points) to 49 s (245 k-points) on 16 vCPUs, summing to 2.0 min.", "r²SCAN relaxation (6 atoms, 384 k-points, 6 steps): 28 s on 4 vCPUs (Intel Xeon 6975P-C).", "r²SCAN single point with band energies (6 atoms, 968 k-points, bands at 233 k-points, spin-polarised): 2.4 min on 4 vCPUs (Intel Xeon 6975P-C).", "Together these used 67 vCPU-minutes."]}}